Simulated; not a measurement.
{"formula": "Ni2FeO4", "space_group": "Fd-3m", "property": "magnetic ground state among collinear orders", "method": {"name": "r²SCAN", "program": "dft", "known_error": "On oxides and halides that come out as metals without a U in our tests, it told rightly whether a magnet has a net moment or is an antiferromagnet in 25 of 44, and gave moments to 32 of 38 that have no magnetic order. Its competing phases and elements may have used one too. Put on one zero, their energies agreed within 0.13 meV per atom in nine of ten, but about one magnetic run in fifty ended in another state."}, "notes": ["The moments are spins alone, and a site's is that within a sphere whose radius is about 0.4 of its atom's shortest bond.", "Without a U, r²SCAN can turn an insulating oxide or halide with moments into a metal.", "r²SCAN can give a metal moments that are too large, or that the real one lacks, and can choose the wrong order."], "caution": "Some of these results are doubtful; see the notes after them.", "values": {"magnetic_order": "ferrimagnetic", "kind_of_order_is_decided_in_this_method": true, "net_moment_μB_per_formula_unit": 2.0, "magnetisation_T": 0.34, "site_moments_μB": {"Ni": -1.17, "Fe": 3.55, "O": 0.1}, "spin_polarisation_at_fermi_level_percent": -100, "whole_band_gap_of_the_insulating_spin_eV": 2.38, "list_of_orders": [{"order": "parallel spins on Fe with Ni opposed", "energy_meV_per_magnetic_atom": -182}, {"order": "spins opposed in half of the Ni–Ni pairs at 2.91 Å and 3/4 of the Fe–Ni pairs at 3.41 Å", "energy_meV_per_magnetic_atom": -145}, {"order": "spins opposed in 1/4 of the Ni–Ni pairs at 2.91 Å and 5/8 of the Fe–Ni pairs at 3.41 Å", "energy_meV_per_magnetic_atom": -118}, {"order": "parallel spins (1.4 μB on Ni)", "energy_meV_per_magnetic_atom": 0}]}, "structure": {"origin_choice": 2, "cell": {"a": 8.192}, "sites": [["Ni", "16c", 0, 0, 0], ["Fe", "8b", 0.375, 0.375, 0.375], ["O", "32e", 0.2414, 0.2414, 0.2414]], "relaxed_in": "r²SCAN", "starting_structure": "a calculated one from the Materials Project"}, "ground_state": {"method": "r²SCAN", "program": "dft", "energy_above_hull_meV_per_atom": 0}, "notes_on_the_results": {"notes": ["By their coarse meshes of k-points, the list's energies can be several meV off.", "The polarisation is averaged over about 0.1 eV, and is negative since it favours the minority spin.", "Spins are parallel out to 2.90 Å, and opposed in all of the Fe–Ni pairs at 3.40 Å and in none of the Fe–Fe pairs at 3.55 Å.", "This is the lowest state found from 13 collinear starts. The list's distances and energies, per Ni or Fe atom, are from rougher runs with fewer k-points, on the structure relaxed from parallel spins. The lowest of them is this state. The list leaves out further states, from −109 up.", "It is a half-metal, with its gap in the majority spin."]}}